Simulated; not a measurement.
{"film": "PtSi", "face": "PtSi(011)", "precursor": "Pt(PF3)4", "co_reactants": ["SiH3CH3"], "about": "A calculated cycle of thermal atomic layer deposition (ALD), in growth on one face of the film itself, so it says nothing of nucleation on another material. Its values are calculated, and use a measurement only where they say so. The precursor and the process may never have been tried, and volatility wasn't calculated. * marks an adsorbed species, (g) a gas and (s) a solid. Formulas show which atoms are joined, and no multiple bonds.", "caveat": "In rev-vdW-DF2's tests of this slab with Cl, CO and an adatom, a finer k-mesh than the energies' moved an energy of adsorption by up to 0.02 eV (1.4%), and more held layers by 0.11 eV (9.7%), where the percentages are of those energies' mean size.", "series": ["Thermal ALD on PtSi(011) with SiH3CH3, in which the metal's precursor changes", "Thermal ALD on PtSi(011) from Pt(PF3)4, in which the co-reactant changes", "Thermal ALD from Pt(PF3)4 and SiH3CH3, in which the film or its face changes"], "method": {"slab": "The slab was cut from the crystal at rev-vdW-DF2's lattice (a = 5.657, b = 3.626, c = 5.967 Å), and is 8.2 Å thick, with its lowest 50% of atoms held and Si outermost. In rev-vdW-DF2 it had the lowest surface energy of 37 endings of 9 low-index faces that aren't polar, each in its smallest cell, at chemical potentials midway between those of the film's equilibria with its two neighbouring solids.", "dft": "Plane-wave PAW DFT in our DFT code. Each adsorbed fragment and each step was calculated alone on a slab about 11 to 14 Å wide. Learned potentials proposed poses and paths, and rev-vdW-DF2 gave the structures and the adsorbates' harmonic vibrations. r²SCAN+rVV10, optB88-vdW and RPBE are single points on those. optB88-vdW is close kin to rev-vdW-DF2, so their agreement shows little. RPBE has no dispersion, and can leave a molecule unbound on those structures, which acts as a false barrier to its landing, so its kinetics means little for bulky precursors.", "network": "The steps were listed by rule: the loss of each ligand, the scissions of small fragments, chosen transfers of H and of ligands, and the ways to volatile products. A step outside that list may be faster. A metal complex or silane that any of our cycles doses is taken only in the pose in which it lands, even where a step makes it on the face. Some have a form that is lower by 0.2 to about 2 eV, so such a step can be far too slow. No step here joins C* to C2*, which can matter. ", "rates": "Harmonic transition-state theory, on the adsorbates' own modes less a saddle's lowest, with those under 50 cm⁻¹ raised to that, and ideal gases with their full entropy. There's no tunnelling, and equivalent paths count once. Diffusion and a molecule's landing in its adsorbed state are assumed to have no barrier. An atom joins or leaves a solid, with no barrier, as a bare adatom. On a flat face a lone one usually lies well above the solid, so the last ligand may leave more easily at a real step or island. A metal atom can also do so with one of the face's O, as at a kink, and in a further run with one halogen. Either can give etching, which may or may not be real. Where DFT's layers of a compound film's own elements, or of Al or Zn, gather into islands, atoms also pass straight between those and the solids, which can speed etching as well as growth, though a step's values are a lone adatom's. Other atoms first have to leave theirs.", "simulation": "Our own mean-field rate equations, with 15 sites a nm² and nothing fitted to measurements, ran from the clean face for up to 100 cycles. Residues can go on building up for thousands, so even a growth that isn't marked as still changing may later fall, or stop. By-products never return, one with a metal, Si or B but no C or H leaves no faster than its vapour pressure in that functional allows (where it isn't also a reactant, and the calculated solids and 100 Pa of O2 can make it up; RPBE's is often many powers of ten above the others', and can give false etching), and the face keeps its structure. In a cycle, residues stay on top and block the face, and a solid that their chemical potentials favour is only noted. The precursor was also run by itself, on the steps that all its cycles on this face share, and once more with its metal's carbides, nitrides, oxides and phosphides free to grow and one atomic layer of the film within reach. Any carbon of its own can also become graphite, with no barrier, in a third such run, and in no other. In those three its own O, and its N except on a nitride, are crowded as its other fragments are. No other solid has a surface of its own, so the model can miss the growth of an oxide that ends a real window. The cycles ended sooner only where they repeated exactly, or were very slow to integrate. Any others are marked as still changing if their deposit varied by over 5% plus 0.005 atoms a nm² in the last 30, unless they swing. A swing's mean can depend on the time steps. The metal and each calculated compound of the film's two elements can grow, with no barrier to nucleation or to mixing, though a bare metal atom reaches a compound only through its pure solid, and one atomic layer of the earlier film can react in each cycle, or in the whole of a reactant's run by itself. Many windows rest on that depth. Pt2Si3 is left out, as it's unstable to PtSi and Si at 300 °C in all four functionals. Si or B that nothing takes up stays adsorbed, so its dose limits itself by assumption. Bare foreign adatoms that are under 1e-20 a site name no solid, unless the face also holds islands of them, or bare carbon chains.", "crowding": "A fragment's binding weakens as in DFT's layers of it, or of one with the same two or more atoms other than H, and steeply beyond the densest, which a small cell can make too sharp for a large ligand. Any other, and NH3, is raised by the layer's spreading pressure times its van der Waals footprint, and if it's volatile by at most its binding. Any attraction in DFT's layers is left out, unless single atoms gather into islands. A gas with a calculated vapour pressure counts as volatile above 1e-4 Pa, a sharp switch that can itself start or stop the growth. Only this cycle's own layers lend their curves, so another cycle on this face may crowd the same fragment differently. A molecule that may lie on top of the layer takes almost no room, so one that evaporates slowly can pile up past a layer. A metal complex's saddle is raised as its reactants are, and any other by the mean of its two sides. There are no hydrogen bonds between unlike species, so NH3 and H2O are hindered too much. In 5678 of our rev-vdW-DF2 calculations of a fragment or a saddle in a layer of another, made after this rule was chosen, the mean rise was 0.52 eV, and 0.80 eV by this rule, whose mean error was 0.50 eV (77% of the rises' mean size). 40% of those layers were of O, CO, Cl or F, and 75% on pure metals. A full layer can jam, since a step's products need their whole size in it, which can give a false lack of growth. Growth can be very sensitive to those sizes: making one residue 7% smaller cut one cycle's a hundredfold, and giving fragments that differ only in H their own sizes, in place of one, moved some onsets by over 200 K, in several functionals alike. The model also assumes that H crowds only H, that bare metal atoms crowd only each other, that a co-reactant's own O, N, halogen, Si, B, Al or Zn species crowd only each other (but for O beside a halide or oxide precursor), and that all the rest crowd each other. In DFT's layers those groups do crowd each other. The assumption stands in for a real layer's defects and for reactions on top of it, so the groups' amounts can add up to more than a real face holds. One further run has a single group."}, "checks_against_measurements": ["This model missed our pass mark against published processes (70% of each outcome right, and temperatures within 50 K, better than guessing their median and 75% in order). So did an earlier version, whose cases guided its changes. It ran at its own doses, on flat faces, and is fitted to no case, but wasn't built blind to any. Growth counted, self-limited or not, at any temperature that the paper tried, unless one foreign solid stayed favoured. The figures are rev-vdW-DF2's. Its new cases are too few for a pass. Of 6 processes that grew the metal, it grew it in 3, but all of those are just old cases with one more dose. In 6 that grew an oxide or a nitride, it grew no metal, but nothing else either. For 7 precursors, its temperatures of decomposition were a mean 219 K from the published ones (42% of the absolute temperature; +162 K with its sign), or 120 K (23%; +40 K) if their carbon can become graphite, against 85 K for guessing their median. Many of the published ones are only upper bounds, and one is disputed. On the old cases, which are no test of the changes, it grew the metal in 19 of the 24 that did (RPBE in 4, and rev-vdW-DF2 in 2 if every adsorbate crowds every other), and wrongly in 3 of the 11 that didn't. It was off by 78 K (16%; +58 K) in 18 lowest reported temperatures of growth, against 47 K for guessing, and by 267 K (50%; +255 K) in 8 of decomposition, or 126 K (24%; +37 K) with graphite, against 86 K. Temperatures outside 50 to 650 °C count as those ends, and without graphite 9 of the 15 precursors didn't decompose below 650 °C. Most of the processes that grew the metal burn the ligands of Ru, Rh or Ir, and none confirms the model's growth from a chloride, or of a silicide or an aluminide.", "Against the tabulated enthalpies of 26 whole reactions of 12 precursors (halides, carbonyls and RuO₄), for each molecule of precursor, the mean absolute error was 1.57 eV (47% of the mean size) in rev-vdW-DF2, 1.59 (47%) in r²SCAN+rVV10, 1.94 (57%) in optB88-vdW and 1.76 (52%) in RPBE. Every one was too far uphill in every method, so the methods' spread doesn't show this error. VASP repeated three of them in all but RPBE, and was a further 0.05 to 0.36 eV uphill (2% to 13% of the error). In rev-vdW-DF2, 93 differences between them of over 0.3 eV (5.1 on average) were 15% off, and 95% had the right sign. So rev-vdW-DF2 missed our pass mark (0.5 eV and 15%). For 3 that burn two precursors' ligands, the mean absolute error was 5.53 eV (8.9% of the mean size) in rev-vdW-DF2, 4.46 (7.1%) in r²SCAN+rVV10, 5.67 (9.1%) in optB88-vdW and 4.88 (7.8%) in RPBE. So rev-vdW-DF2 missed our pass mark (the same).", "Against 15 barriers of small molecules on Ru, Rh, Ir and NiAl, derived from measurements (three are those of functionals that match molecular beams, one of them RPBE), the mean absolute error was 0.41 eV (46% of the mean size) in rev-vdW-DF2, 0.50 (55%) in r²SCAN+rVV10, 0.35 (39%) in optB88-vdW and 0.16 (18%) in RPBE. On average rev-vdW-DF2 put the 7 from the gas 0.56 eV (77%) too low, the 5 splittings on the surface 0.29 eV (31%) too low and the 3 recombinations 0.28 eV (22%) too high. In rev-vdW-DF2, 29 differences between them of over 0.2 eV (0.87 on average) were 58% off, and 86% had the right sign. So rev-vdW-DF2 missed our pass mark (0.2 eV and 25%, with differences under 50% off and 85% right in sign). RPBE met it. Trends between faces are barely tested. No measured case had a halogen, a precursor or a large ligand, or was on Mo or a silicide.", "Against 9 binding energies of H, O and small molecules on Ru, Rh and Ir, derived from measurements, the mean absolute error was 0.33 eV (29% of the mean size) in rev-vdW-DF2, 0.49 (43%) in r²SCAN+rVV10, 0.33 (29%) in optB88-vdW and 0.29 (25%) in RPBE. In rev-vdW-DF2, all of them were too strong. RPBE's error is mostly that of NH₃ and two alkanes, which it binds too weakly or not at all. So rev-vdW-DF2 missed our pass mark (0.2 eV and 25%, with differences under 50% off and 85% right in sign). Trends between faces are barely tested. No measured case had a halogen, a precursor or a large ligand, or was on Mo or a compound."], "this_network": {"fragments": 55, "steps": {"with a saddle": 72, "with no saddle on their lowest proposed path": 1, "with an estimated top": 1, "dropped, since a fragment of theirs falls apart by itself": 1}, "layers": 14}, "how_steps_are_given": "All are for the bare face, and count from reactants that lie apart, so crowding changes them. A rate is the constant times each reactant's coverage, and a landing's is for one site at its dose's pressure. The lists of fastest steps rank only scissions, chosen transfers and desorption, and not additions or most other reverse steps, which may be faster.", "cycle": {"simulation": "rev-vdW-DF2's at 400 °C", "outcome": "unlimited growth, with solid C favoured", "its last cycle's balance for each Pt atom, to two figures, without traces but with side reactions, which an endless supply of gas can make huge": "Pt(PF3)4(g) + SiH3CH3(g) → PtSi(s) + 4 PF3(g) + 0.48 C2H4(g) + 2 H2(g)", "route": "One closed route along that cycle's net flows, for one unit of PtSi. Others run beside it, so its net reaction needn't be the balance.", "net": {"reaction": "Pt(PF3)4(g) + SiH3CH3(g) → PtSi(s) + 4 PF3(g) + 1/2 C2H4(g) + 2 H2(g)", "electronic energy, and free energy at 200, 300 and 400 °C with each gas at 1 bar, in eV": {"rev-vdW-DF2": [1.09, -2.35, -2.98, -3.61], "r²SCAN+rVV10": [2.01, -1.43, -2.06, -2.69], "optB88-vdW": [1.17, -2.27, -2.9, -3.52], "RPBE": [1.09, -2.35, -2.98, -3.6]}, "by_other_methods": {"about": "Enthalpy at 298 K, partly from measurement. The gases and the solid's free atoms are in each method, in Gaussians, with rev-vdW-DF2's vibrations. It has no spin–orbit coupling, whose lowering of a heavy atom would put deposition further downhill. No rate or simulation uses it. Against the tabulated enthalpies of 12 reductions of gaseous halides and oxides by H₂, the mean absolute error was 0.46 eV (20% of the mean size) in ωB97M-V, 0.55 (23%) in ωB97M(2) and 0.35 (15%) in CCSD(T). So ωB97M-V missed our pass mark (0.5 eV and 15%). On the 26 reactions by which the slabs' methods were checked, the mean absolute error was 0.72 eV (21% of the mean size) in ωB97M-V, 0.85 (25%) in ωB97M(2) and 0.32 (9.4%) in CCSD(T). On the 3 that burn ligands, the mean absolute error was 1.68 eV (2.7% of the mean size) in ωB97M-V, 1.68 (2.7%) in ωB97M(2) and 0.32 (2.1%) in CCSD(T) (on the 1 that gave a value). No scored case had Rh or Ir.", "enthalpy_at_25_°C_eV": {"CCSD(T)": 0.96, "ωB97M-V": 0.85, "ωB97M(2)": 1.33}}}, "doses": [{"dose": "Pt(PF3)4", "sum": "Pt(PF3)4(g) + Si* → PtSi(s) + 4 PF3(g)", "steps": [{"step": "Pt(PF3)4(g) → Pt(PF3)4*", "rev-vdW-DF2": [-0.52, 0.0, 3.5, 3.4, 2.9], "r²SCAN+rVV10": [-0.66, 0.0, 3.5, 3.5, 3.5], "optB88-vdW": [-0.73, 0.0, 3.5, 3.5, 3.5], "RPBE": [0.27, 0.27, -4.2, -3.5, -2.9]}, {"step": "Pt(PF3)4* → Pt(PF3)3* + PF3*", "note": "Its top is the highest of several saddles.", "rev-vdW-DF2": [-0.8, 0.45, 7.6, 8.5, 9.0], "r²SCAN+rVV10": [-1.0, 0.34, 8.8, 9.4, 9.9], "optB88-vdW": [-0.74, 0.42, 7.9, 8.7, 9.3], "RPBE": [0.1, 1.14, 0.3, 2.4, 3.9], "bonds_at_the_saddle": "Pt–P 2.44 Å", "log10_prefactor": 12.4}, {"step": "Pt(PF3)3* → Pt(PF3)2* + PF3*", "rev-vdW-DF2": [-0.38, 0.36, 9.7, 10.4, 10.8], "r²SCAN+rVV10": [-0.52, 0.48, 8.4, 9.3, 9.9], "optB88-vdW": [-0.27, 0.34, 9.9, 10.5, 11.0], "RPBE": [-0.21, 0.34, 9.9, 10.5, 11.0], "bonds_at_the_saddle": "Pt–P 2.78 Å", "log10_prefactor": 13.5}, {"step": "Pt(PF3)2* → Pt(PF3)* + PF3*", "rev-vdW-DF2": [0.64, 0.89, 3.6, 5.3, 6.4], "r²SCAN+rVV10": [0.73, 1.08, 1.6, 3.6, 5.0], "optB88-vdW": [0.64, 0.85, 4.0, 5.6, 6.7], "RPBE": [0.62, 0.93, 3.2, 4.9, 6.1], "bonds_at_the_saddle": "Pt–P 3.22 Å", "log10_prefactor": 13.1}, {"step": "Pt(PF3)* → Pt* + PF3*", "rev-vdW-DF2": [1.43, 1.55, -2.6, 0.3, 2.3], "r²SCAN+rVV10": [1.61, 1.87, -6.1, -2.6, -0.2], "optB88-vdW": [1.4, 1.48, -2.0, 0.7, 2.6], "RPBE": [2.0, 2.0, -8.3, -4.5, -1.9], "bonds_at_the_saddle": "Pt–P 3.18 Å", "log10_prefactor": 13.8}, {"step": "PF3* → PF3(g)", "times": "4", "rev-vdW-DF2": [0.45, 0.45, 12.8, 13.1, 13.1], "r²SCAN+rVV10": [0.71, 0.71, 9.9, 11.0, 11.8], "optB88-vdW": [0.45, 0.45, 12.7, 13.1, 13.1], "RPBE": [-0.21, 0.0, 13.0, 13.1, 13.1], "log10_prefactor": 17.0}, {"step": "Pt* → Pt(s)", "reaction_energy_eV": {"rev-vdW-DF2": -0.51, "r²SCAN+rVV10": -0.51, "optB88-vdW": -0.49, "RPBE": -0.42}}, {"step": "Pt(s) + Si* → PtSi(s)", "reaction_energy_eV": {"rev-vdW-DF2": -1.54, "r²SCAN+rVV10": -1.6, "optB88-vdW": -1.52, "RPBE": -1.53}}]}, {"dose": "SiH3CH3", "sum": "SiH3CH3(g) → 1/2 C2H4(g) + 2 H2(g) + Si*", "steps": [{"step": "SiH3CH3(g) → SiH3CH3*", "rev-vdW-DF2": [-0.3, 0.0, 5.1, 5.0, 5.0], "r²SCAN+rVV10": [-0.33, 0.0, 5.1, 5.0, 5.0], "optB88-vdW": [-0.38, 0.0, 5.1, 5.0, 5.0], "RPBE": [0.17, 0.17, 1.1, 1.6, 2.0]}, {"step": "SiH3CH3* → SiH2CH3* + H*", "rev-vdW-DF2": [-1.36, 0.35, 8.5, 9.1, 9.5], "r²SCAN+rVV10": [-1.66, 0.23, 9.8, 10.1, 10.4], "optB88-vdW": [-1.3, 0.45, 7.5, 8.2, 8.8], "RPBE": [-1.32, 0.42, 7.7, 8.4, 9.0], "bonds_at_the_saddle": "Si–H 1.71 Å", "log10_prefactor": 12.2}, {"step": "SiH2CH3* → SiHCH3* + H*", "rev-vdW-DF2": [-0.24, 0.65, 5.6, 6.7, 7.5], "r²SCAN+rVV10": [-0.37, 0.69, 5.1, 6.3, 7.2], "optB88-vdW": [-0.16, 0.72, 4.8, 6.1, 7.0], "RPBE": [-0.13, 0.89, 3.0, 4.6, 5.7], "bonds_at_the_saddle": "Si–H 2.32 Å", "log10_prefactor": 12.4}, {"step": "SiHCH3* → SiCH3* + H*", "rev-vdW-DF2": [-0.48, 0.39, 9.0, 9.7, 10.1], "r²SCAN+rVV10": [-0.51, 0.46, 8.3, 9.1, 9.7], "optB88-vdW": [-0.45, 0.44, 8.5, 9.3, 9.8], "RPBE": [-0.47, 0.49, 7.9, 8.8, 9.4], "bonds_at_the_saddle": "Si–H 2.35 Å", "log10_prefactor": 13.1}, {"step": "SiCH3* → CH3* + Si*", "rev-vdW-DF2": [-0.32, 1.45, -1.9, 0.7, 2.6], "r²SCAN+rVV10": [-0.52, 1.53, -2.7, 0.0, 2.0], "optB88-vdW": [-0.29, 1.46, -2.1, 0.6, 2.5], "RPBE": [-0.4, 1.46, -2.0, 0.6, 2.5], "bonds_at_the_saddle": "C–Si 2.05 Å", "log10_prefactor": 13.4}, {"step": "CH3* → CH2* + H*", "rev-vdW-DF2": [0.87, 1.88, -6.5, -3.2, -0.9], "r²SCAN+rVV10": [0.83, 2.0, -7.8, -4.3, -1.8], "optB88-vdW": [0.9, 1.95, -7.2, -3.8, -1.4], "RPBE": [1.0, 2.07, -8.6, -4.9, -2.3], "bonds_at_the_saddle": "C–H 1.79 Å", "log10_prefactor": 13.3}, {"step": "2 CH2* → C2H4*", "times": "1/2", "rev-vdW-DF2": [-1.33, 0.98, 4.3, 6.1, 7.3], "r²SCAN+rVV10": [-1.36, 1.03, 3.7, 5.6, 6.9], "optB88-vdW": [-1.36, 0.9, 5.1, 6.7, 7.9], "RPBE": [-1.52, 0.82, 5.9, 7.4, 8.4], "bonds_at_the_saddle": "C–C 2.93 Å", "log10_prefactor": 14.6}, {"step": "C2H4* → C2H4(g)", "times": "1/2", "rev-vdW-DF2": [1.8, 1.8, -1.3, 1.9, 4.1], "r²SCAN+rVV10": [2.14, 2.14, -4.9, -1.1, 1.6], "optB88-vdW": [1.76, 1.76, -0.9, 2.2, 4.4], "RPBE": [1.32, 1.32, 3.8, 6.1, 7.7], "log10_prefactor": 17.7}, {"step": "2 H* → H2*", "times": "2", "rev-vdW-DF2": [1.23, 1.66, -3.5, -0.6, 1.4], "r²SCAN+rVV10": [1.59, 1.9, -6.1, -2.7, -0.3], "optB88-vdW": [1.2, 1.7, -4.0, -1.0, 1.1], "RPBE": [1.2, 1.7, -3.9, -0.9, 1.2], "bonds_at_the_saddle": "H–H 0.98 Å", "log10_prefactor": 14.0}, {"step": "H2* → H2(g)", "times": "2", "rev-vdW-DF2": [0.05, 0.05, 11.8, 11.7, 11.6], "r²SCAN+rVV10": [0.05, 0.05, 11.8, 11.8, 11.7], "optB88-vdW": [0.07, 0.07, 11.6, 11.5, 11.5], "RPBE": [-0.01, 0.0, 12.4, 12.3, 12.1], "log10_prefactor": 12.2}]}]}, "competing_reactions": {"fastest_steps_of_each_reactant_and_ligand": {"Pt(PF3)4*": [{"step": "Pt(PF3)4* → Pt(PF3)4(g)", "rev-vdW-DF2": [0.52, 0.52, 12.4, 13.1, 13.1], "r²SCAN+rVV10": [0.66, 0.66, 10.9, 12.0, 12.6], "optB88-vdW": [0.73, 0.73, 10.1, 11.3, 12.1], "RPBE": [-0.27, 0.0, 13.0, 13.1, 13.1], "log10_prefactor": 17.6}, {"step": "Pt(PF3)4* → Pt(PF3)3* + PF3*", "values": "as above"}], "SiH3CH3*": [{"step": "SiH3CH3* → SiH3CH3(g)", "rev-vdW-DF2": [0.3, 0.3, 12.0, 12.4, 12.6], "r²SCAN+rVV10": [0.33, 0.33, 11.7, 12.2, 12.4], "optB88-vdW": [0.38, 0.38, 11.1, 11.7, 12.0], "RPBE": [-0.17, 0.0, 13.0, 13.1, 13.1], "log10_prefactor": 15.0}, {"step": "SiH3CH3* → SiH2CH3* + H*", "values": "as above"}, {"step": "SiH3CH3* → SiH3* + CH3*", "rev-vdW-DF2": [-1.41, 1.23, -1.2, 0.9, 2.5], "r²SCAN+rVV10": [-1.71, 1.16, -0.5, 1.6, 3.0], "optB88-vdW": [-1.35, 1.33, -2.3, 0.1, 1.7], "RPBE": [-1.36, 1.54, -4.6, -1.8, 0.1], "bonds_at_the_saddle": "C–Si 2.43 Å", "log10_prefactor": 11.7}], "PF3*": [{"step": "PF3* → PF3(g)", "values": "as above"}, {"step": "PF3* → PF2* + F*", "rev-vdW-DF2": [-1.29, 0.72, 6.5, 7.8, 8.7], "r²SCAN+rVV10": [-1.45, 0.92, 4.4, 6.0, 7.2], "optB88-vdW": [-1.25, 0.7, 6.8, 8.0, 8.9], "RPBE": [-1.57, 0.63, 7.5, 8.6, 9.4], "bonds_at_the_saddle": "F–P 1.85 Å", "log10_prefactor": 14.1}]}, "the_precursor_alone": {"gases_given_off_less_taken_up_per_nm2": {"PF3(g)": 8.0, "Pt(PF3)4(g)": -2.0}, "left_on_each_nm2": {}, "one_of_its_routes": "5 PtSi(s) + Pt(PF3)4(g) → Pt6Si5(s) + 4 PF3(g)", "steps": [{"step": "Pt(PF3)4(g) → Pt(PF3)4*", "values": "as above"}, {"step": "Pt(PF3)4* → Pt(PF3)3* + PF3*", "values": "as above"}, {"step": "Pt(PF3)3* → Pt(PF3)2* + PF3*", "values": "as above"}, {"step": "Pt(PF3)2* → Pt(PF3)* + PF3*", "values": "as above"}, {"step": "Pt(PF3)* → Pt* + PF3*", "values": "as above"}, {"step": "PF3* → PF3(g)", "times": "4", "values": "as above"}, {"step": "Pt* → Pt(s)", "values": "as above"}, {"step": "6 PtSi(s) → Pt6Si5(s) + Si*", "reaction_energy_eV": {"rev-vdW-DF2": 0.8, "r²SCAN+rVV10": 0.7, "optB88-vdW": 0.73, "RPBE": 0.7}}, {"step": "Pt(s) + Si* → PtSi(s)", "values": "as above"}]}, "by_thermodynamics": {"Pt(PF3)4": {"reaction": "5 PtSi(s) + Pt(PF3)4(g) → 2 Pt2Si(s) + 2 PtP2(s) + 3 SiF4(g)", "electronic energy, and free energy at 200, 300 and 400 °C with each gas at 1 bar, in eV": {"rev-vdW-DF2": [-10.28, -11.28, -11.47, -11.65], "r²SCAN+rVV10": [-10.92, -11.92, -12.11, -12.29], "optB88-vdW": [-10.7, -11.71, -11.89, -12.07], "RPBE": [-9.52, -10.53, -10.71, -10.89]}}, "SiH3CH3": {"reaction": "SiH3CH3(g) → SiC(s) + 3 H2(g)", "electronic energy, and free energy at 200, 300 and 400 °C with each gas at 1 bar, in eV": {"rev-vdW-DF2": [-0.01, -1.2, -1.38, -1.57], "r²SCAN+rVV10": [0.08, -1.11, -1.29, -1.48], "optB88-vdW": [0.03, -1.17, -1.35, -1.53], "RPBE": [0.6, -0.59, -0.77, -0.96]}}}, "decomposition_in_the_gas": {"method": "Single points in Gaussian bases in our DFT code, on PBE0-D3(BJ) structures, for the single steps that a search with the learned potential OrbMol-v2 found likeliest. Saddles have transition-state theory's rates, and bonds that break without one a ceiling, from rejoining at every collision. Surfaces, chains and routes of several steps aren't counted, and can be far faster. Against 5 measured rates of silanes' and aluminium alkyls' eliminations at high pressure, the rates were off by a mean factor of 18.1 in ωB97M-V, 19.8 in PBE0-D3(BJ) and 86.0 in r²SCAN-D4. So ωB97M-V missed our pass mark (tenfold, with differences under 50% off and 85% right in sign). No transition metal's rate was checked, nor the slowing at low pressure. These rates aren't in the simulation.", "Pt(PF3)4": {"fastest_at_400_°C": "Pt(PF3)4 → Pt(PF3)3 + PF3", "log10 of a ceiling on the calculated channels' forward rate per second at 200, 300 and 400 °C": {"ωB97M-V": [6.3, 6.7, 6.8], "PBE0-D3(BJ)": [6.0, 6.6, 6.7], "r²SCAN-D4": [5.8, 6.5, 6.7], "ωB97M(2)": [6.0, 6.6, 6.7], "CCSD(T)": [6.3, 6.7, 6.8]}}, "SiH3CH3": {"fastest_at_400_°C": "SiH3CH3 → SiHCH3 + H2", "doubts": ["This molecule is one of the check's. At 915 °C and high pressure, ωB97M-V's rate for single molecules is 1.8 times too slow."], "log10 of the calculated channels' forward rate per second at 200, 300 and 400 °C": {"ωB97M-V": [-14.1, -9.2, -5.7], "PBE0-D3(BJ)": [-12.9, -8.2, -4.9], "r²SCAN-D4": [-12.6, -7.9, -4.7], "ωB97M(2)": [-15.1, -10.0, -6.4], "CCSD(T)": [-14.6, -9.5, -6.0]}}}}, "simulated_growth": {"about": "Simulated every 25 °C. Growth is the metal's atoms a nm² in the last cycle, and counts from 0.15. That deposit may then still be changing, by tenfold or more. What one reactant deposits otherwise is named at about that share, and etching is a net loss of the metal. Such rates assume an endless supply of gas. Self-limited growth needn't be saturated, since the cycle may clear the residues that stop a reactant by itself. A window is where growth is self-limited, the metal's share of the deposit is within 9 at.% of the film's, the precursor doesn't go on depositing with its residues, and no foreign solid is named. One is named only if it's favoured at the end of every dose (in unlimited growth, of the precursor's), among the elements and the incomplete set of compounds, nearly all binary, that were calculated. The face also has to hold over one atom a nm² of each of its foreign elements, even if only in whole ligands, so a solid may be favoured within a window too. Of several, the one that gains most for each of its atoms is named, though another may be more stable. Where the cycles swing, and no solid passes that test in all of them, one that passes it in over half of them is named. The precursor's part of a deposit is its metal, and that co-reactant's is all the rest. A rise from one length to the next is steep if each usual dose's length adds over 0.15 atoms a nm², and over a quarter of the usual growth. Growth doesn't count as self-limited where that part passes 45 atoms a nm² (80 for the precursor on a metal, with a co-reactant of Si or B, or with one of Al or Zn where the precursor alone deposits under 0.15) with or after a steep rise, even if it then levels off. Where the hundredfold dose gave under 45, but over 13.5 and over 22.5 times the usual growth, a dose 1,000 times as long was run too, which counts only if its own rise is steep. All those runs start from the clean face, which a longer dose can poison sooner, so a rise can be missed. All four functionals put every checked deposition from a halide, a carbonyl or RuO4 too far uphill, by about half of its enthalpy's mean size, so a lack of growth, or etching, may be false even where they agree.", "doubt": "Any metal from the precursor by itself grows at this compound face's rates, though it would soon cover the face, so such growth may be false. That run has only the shared steps, and may crowd the precursor's own O, N or Si differently, so either result may be false. Growth counts as self-limited at 525 to 650 °C in rev-vdW-DF2; 475 to 650 °C in optB88-vdW, though it's unlimited at a lower temperature. Only thresholds tell the two apart, so it may still rise in step with the dose. Such swings need the model's uniform layer, and may not be real. Near or below the simulated amounts of Si*, DFT's layers rebuild the face or react, so their saturation is unsure, and a real face may go on reacting.", "rev-vdW-DF2": {"outcomes": {"50 to 175 °C": "no growth of PtSi", "200 to 375 °C": "no growth of PtSi, with solid C favoured", "400 °C": "unlimited growth, with solid C favoured", "425 °C": "unlimited growth", "450 to 475 °C": "unlimited growth; the precursor by itself deposits more if its residues can form Pt5P2", "500 °C": "unlimited growth", "525 °C": "self-limited growth; the precursor by itself deposits more if its residues can form Pt5P2", "550 to 650 °C": "self-limited growth"}, "Pt in a cycle": [0, 0, 0, 0, 0, 0.044, 0.36], "Si in a cycle": [0, 0, 0, 0, 0, 0.044, 0.36], "Pt from the precursor alone": [0, 0, 0, 0.24, 0.89, 1.5, 1.6], "still_changing_in_the_last_cycle": "600 to 650 °C", "at_375_°C_where_the_cycles_give_no_growth": {"left_on_each_nm2": {"Si*": 16, "CH3*": 2.2, "H*": 0.091}, "most_limiting_step": "Pt(PF3)4* → Pt(PF3)3* + PF3*, in the dose and purge of Pt(PF3)4. Its barrier on the bare face is 0.45 eV. Made ten times faster both ways, it raises the growth a few cycles later from 0.14 to 0.3, the most of 16 tried that pile up no residue."}}, "r²SCAN+rVV10": {"outcomes": {"50 to 225 °C": "no growth of PtSi", "250 to 275 °C": "no growth of PtSi, with solid C favoured", "300 to 375 °C": "no growth of PtSi, with solid SiC favoured", "400 to 425 °C": "unlimited growth, with solid C favoured", "450 to 475 °C": "unlimited growth, with solid C favoured; the precursor by itself deposits more if its residues can form Pt5P2", "500 to 625 °C": "unlimited growth; a dose converts or removes nearly all of the main solid within reach, so the amounts may depend on that assumed depth", "650 °C": "unlimited growth"}, "°C": [100, 150, 200, 250, 300, 350, 400], "Pt in a cycle": [0, 0, 0, 0, 0, 0.026, 0.23], "Si in a cycle": [0, 0, 0, 0, 0, 0.026, 0.23], "Pt from the precursor alone": [0, 0, 0, 0, 0.078, 1.1, 4.9], "at_375_°C_where_the_cycles_give_no_growth": {"left_on_each_nm2": {"Si*": 16, "CH3*": 4.6, "H*": 0.88}, "most_limiting_step": "2 H* → H2*, in the dose and purge of SiH3CH3. Its barrier on the bare face is 1.90 eV. Made ten times faster both ways, it raises the growth a few cycles later from 0.081 to 0.16, the most of 16 tried that pile up no residue."}}, "optB88-vdW": {"outcomes": {"50 to 200 °C": "no growth of PtSi", "225 to 325 °C": "no growth of PtSi, with solid C favoured", "350 °C": "no growth of PtSi, with solid C favoured; the precursor by itself deposits more if its residues can form Pt5P2", "375 °C": "unlimited growth, with solid C favoured; the precursor by itself deposits more if its residues can form Pt5P2", "400 to 450 °C": "growth, with solid C favoured; the deposit rises steeply with a longer dose of Pt(PF3)4, to several layers", "475 to 500 °C": "self-limited growth; a dose converts or removes nearly all of the main solid within reach, so the amounts may depend on that assumed depth", "525 to 625 °C": "self-limited growth"}, "°C": [100, 150, 200, 250, 300, 350, 400], "Pt in a cycle": [0, 0.013, 0, 0, 0, 0.083, 0.98], "Si in a cycle": [0, 0.013, 0, 0, 0, 0.083, 0.98], "Pt from the precursor alone": [0, 0.0061, 0.058, 1.2, 5.9, 9.6, 0.043], "the same if its residues can form solids": [0, 0.0061, 0.058, 1.2, 5.9, 16, 0.033], "atoms a nm² in a cycle with longer doses of Pt(PF3)4": {"400 °C, where a longer dose's amounts are still changing": {"times as long": [1, 10, 100], "Pt": [0.98, 12, 280], "Si": [0.98, 12, 72]}}, "still_changing_in_the_last_cycle": "175, 325 and 475 to 650 °C", "where_the_layer_swings_from_cycle_to_cycle_so_that_the_last_ones'_mean_is_given": "400 °C", "at_350_°C_where_the_cycles_give_no_growth": {"left_on_each_nm2": {"Si*": 16, "CH3*": 4.7, "H*": 0.27}, "most_limiting_step": "Pt(PF3)4* → Pt(PF3)3* + PF3*, in the dose and purge of Pt(PF3)4. Its barrier on the bare face is 0.42 eV. Made ten times faster both ways, it raises the growth a few cycles later from 0.083 to 0.43, the most of 15 tried that pile up no residue."}}, "RPBE": {"outcomes": {"50 to 225 °C": "no growth of PtSi", "250 to 350 °C": "no growth of PtSi, with solid C favoured", "375 to 650 °C": "no growth of PtSi"}, "°C": [100, 150, 200, 250, 300, 350, 400], "Pt in a cycle": [0, 0, 0, 0, 0, 0, 0], "Si in a cycle": [0, 0, 0, 0, 0, 0, 0], "Pt from the precursor alone": [0, 0, 0, 0, 0, 0, 0], "at_400_°C_where_the_cycles_give_no_growth": {"left_on_each_nm2": {"Si*": 10, "CH3*": 0.065}}}, "rev-vdW-DF2, if every adsorbate crowds every other": {"50 to 225 °C": "no growth of PtSi", "250 to 350 °C": "no growth of PtSi, with solid C favoured", "375 to 650 °C": "no growth of PtSi"}}, "one_simulated_cycle": {"about": "Only the largest amounts are given.", "doses": [{"dose": "Pt(PF3)4", "gases_given_off_less_taken_up": {"PF3(g)": 1.4, "Pt(PF3)4(g)": -0.36, "H2(g)": 0.069, "C2H4(g)": 0.062}, "left_after_its_purge": {"Si*": 16, "CH3*": 1.3, "H*": 0.071}, "change_in_solids": {"PtSi(s)": 0.33}}, {"dose": "SiH3CH3", "gases_given_off_less_taken_up": {"H2(g)": 0.65, "SiH3CH3(g)": -0.36, "C2H4(g)": 0.11}, "left_after_its_purge": {"Si*": 16, "CH3*": 1.4, "H*": 0.076}, "change_in_solids": {"PtSi(s)": 0.023}}]}, "simulated_window_up_to_400_°C": {"rev-vdW-DF2": "none", "r²SCAN+rVV10": "none", "optB88-vdW": "none", "RPBE": "none", "agreement": "No functional has one.", "rev-vdW-DF2, if every adsorbate crowds every other": "none"}}